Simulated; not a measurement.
{"formula": "PaZrMoO6", "space_group": "P-31c", "property": "effective masses", "method": {"name": "r²SCAN+U without spin–orbit coupling or phonons, as the bare bands' conductivity masses, averaged over each edge's carriers at 300 K", "program": "Our DFT code and BoltzTraP2 26.3.1"}, "notes": ["A carrier's mass is the harmonic mean over directions.", "The distance to the next band is the least at one k-point, among the states within 0.1 eV of the edge.", "The moments are held in their order, which a real crystal may have lost at 300 K. Another order, even of nearly the same energy, can halve or double a heavy mass.", "Values are capped at 50 mₑ. A heavier mass is only rough, and the interpolation's noise can make it far too light.", "These masses can depend strongly on the U, and with the same U two codes differed by a quarter in one of our tests. Real carriers in such a crystal may hop as small polarons, which are left out.", "In reality an actinide's 5f bands are much changed by spin–orbit coupling and by correlation, which are left out, so the figures for any edge that is made of them are only a rough guide.", "Coordinates of k are in the reciprocal axes of the conventional cell.", "The remaining notes are on the crystal's structure and ground state.", "Few compounds of Pa have been made, so a missing competing phase is likelier than usual.", "In r²SCAN+U, our DFT code puts Mo₂O₃, of which our lists have no measured sample, 0.2 eV per Mo below a mixture of Mo and MoO₂, with the metal at its fitted energy. VASP, whose U acts on other orbitals, puts it 0.1 eV above. So the energy of a reaction in which trivalent Mo changes its valence is unsure by a few tenths of an eV per Mo, which can bear on the energy above the hull.", "The gap in r²SCAN+U may be too narrow, but a U on Mo or W can also open a gap in a crystal that is really a metal.", "r²SCAN+U can choose the wrong magnetic order, or give one to a crystal that really has none."], "caution": "Some of these results are doubtful; see the notes after them.", "values": {"electron_mass_mₑ": 13, "electron_masses_by_direction_mₑ": {"in the ab plane": 11, "along c": 19}, "electron_density_of_states_mass_mₑ": 18, "effective_density_of_conduction_states_at_300_K_per_cm3": 1.9e+21, "conduction_bottom_at": "L", "distance_to_the_next_conduction_band_of_its_spin_eV": 0.0, "hole_mass_mₑ": 4.7, "hole_masses_by_direction_mₑ": {"in the ab plane": 3.2, "along c": "over 50"}, "hole_density_of_states_mass_mₑ": 7.1, "effective_density_of_valence_states_at_300_K_per_cm3": 4.7e+20, "valence_top_at": "near k = (0.66, −0.31, 0.42)", "distance_to_the_next_valence_band_of_its_spin_eV": 0.11}, "structure": {"cell": {"a": 5.62, "c": 8.694}, "sites": [["Pa", "2c", "1/3", "2/3", 0.25], ["Zr", "2d", "2/3", "1/3", 0.25], ["Mo", "2b", 0, 0, 0], ["O", "12i", 0.0107, 0.3401, 0.629]], "relaxed_in": "r²SCAN+U (U = 2.7 eV on Mo)", "starting_structure": "a calculated one from the Alexandria database"}, "ground_state": {"method": "r²SCAN+U", "program": "our DFT code", "energy_above_hull_meV_per_atom": 173, "magnetic_order": "antiferromagnetic"}, "notes_on_the_results": {"notes": ["Holes, whose edge lies at a point near k = (0.66, −0.31, 0.42): 3.21 mₑ in the ab plane and 56 along c, with a harmonic mean of 4.69. Their density-of-states mass, with all bands and valleys, is 7.09 mₑ. At the edge's own wavevector, the next band of its spin lies 0.33 eV lower. Among the states within 0.1 eV of the edge, that vertical distance falls to about 0.11 eV."], "on_the_method": {"known_error": "We have no test on magnets or on bands as narrow as its electrons' and holes', whose masses depend strongly on the functional and the U, and whose real carriers often hop as small polarons."}}, "run_times": {"this_property": ["Our DFT code, r²SCAN+U single point with band energies, 5 runs (18 atoms, 245 k-points, spin-polarised): from 21 s (bands at 1 k-point) to 1.8 min (bands at 320 k-points) on 16 vCPUs (Intel Xeon), summing to 5.2 min.", "BoltzTraP2, band interpolation and Boltzmann transport (18 atoms, 18 bands, 290 irreducible k-points): 8 s on 4 vCPUs (AMD EPYC).", "Together these used 84 vCPU-minutes."]}}